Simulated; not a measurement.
{"series": "On chlorides, heavier halides and chlorinated surfaces, Sn(acac)₂ hands one acac to a metal atom, and leaves with one of the surface's halogen atoms", "what_changes": "the surface", "about": "These values are gathered from the members' own records, and the series may have further members that aren't given here. A pair of members is compared in the methods that have both. The methods disagree on it if two put it in opposite orders, each by more than any stated margin, and it's otherwise too close to tell if one is within that margin. Signs are counted likewise. A percentage is null where the mean size is within the margin. Agreement between methods doesn't show that they're right.", "quantities": [{"quantity": "the barrier from the lowest earlier minimum on the surface to the saddle, in eV"}, {"quantity": "the largest rise on the whole way from the reactants to the products, any desorption included, in eV", "methods_and_checks": ["A model of a step in thermal atomic layer etching. Materials and reagents are varied systematically, so this pair needn't be a known or workable etch. A star marks what is bound to the surface. Each gas is the one written molecule, though some would condense or form dimers, as those of Al and Ga do strongly. Plane-wave PAW DFT on slabs in the DFT code, with no zero-point terms. A learned potential proposed the structures, r²SCAN+rVV10 converged them, and any other method is a single point on those. This sort missed our check against the temperatures at which chlorosilanes begin to exchange Cl for F on fluoride powders, which tests only an order. Over 14 cases, the path's highest point over the free reagent in r²SCAN+rVV10 put 16 of 22 like pairs (73%) in the measured order, where the mark was 75% and chance gives 50%. No other reagent or sort of surface was tested. Si(CH₃)₄, which doesn't react, lay above SiCl₄ on 5 of the 5 fluorides that have both values, where the mark was 5 of 6. No single step's measured barrier was found. RPBE has no dispersion term, so can put a state that dispersion binds, as it does a large adsorbed molecule, far too high. The methods' agreement is therefore also counted without it. A search with twice the effort and another seed led DFT to a highest saddle or a product over 0.1 eV lower in 8 of 28 repeated cases (by up to 1.19 eV), and to another sort of outcome in 3. On bare oxides alone, it found a lower one in 4 of 7. "], "members": [{"member": "CuCl(110)", "note": "Cl* + Sn(acac)₂ → acac* + SnCl(acac). acac is acetylacetonate. Sn goes to a bridging Cl of the same Cu atom. In r²SCAN+rVV10 this path's own products lie 1.1 eV above the saddle. No path was converged up to one of its minima, so a higher saddle may lie there. Its path ends far above the lowest product."}, {"member": "CuCl₂(001)", "note": "Cl* + Sn(acac)₂ → acac* + SnCl(acac). acac is acetylacetonate. Sn goes to a bridging Cl that isn't bonded to that Cu atom. The total spin changes on the way. The gap all but closes on the way. Its path ends far above the lowest product."}, {"member": "GaN(0001), with three Cl for every four top Ga atoms", "note": "Cl* + Sn(acac)₂ → acac* + SnCl(acac). acac is acetylacetonate. Sn goes to a terminal Cl that isn't bonded to that Ga atom. In r²SCAN+rVV10 this path's own products lie 0.3 eV above the saddle. Its path ends far above the lowest product."}, {"member": "LaCl₃(10-10)", "note": "Cl* + Sn(acac)₂ → acac* + SnCl(acac). acac is acetylacetonate. Sn goes to a bridging Cl of the same La atom. In r²SCAN+rVV10 this path's own products lie 0.4 eV above the saddle. In r²SCAN+rVV10 it is the leaving molecule's desorption (with any later settling of the surface), after the exchange, from the most strongly bound state that a separate search found, into which no path was calculated. Along the path alone it's 0.84 eV.", "r²SCAN+rVV10": 1.35, "HSE06-D3(BJ)": 1.47, "rev-vdW-DF2": 1.24, "RPBE": 0.61, "ωB97M-V": 1.48}, {"member": "MgCl₂(10-14)", "note": "Cl* + Sn(acac)₂ → acac* + SnCl(acac). acac is acetylacetonate. Sn goes to a bridging Cl of the same Mg atom. In r²SCAN+rVV10 this path's own products lie 0.4 eV above the saddle. In r²SCAN+rVV10 it is the leaving molecule's desorption (with any later settling of the surface), after the exchange, from the most strongly bound state that a separate search found, into which no path was calculated. Along the path alone it's 1.09 eV. ", "HSE06-D3(BJ)": 1.28, "rev-vdW-DF2": 1.13, "RPBE": 0.8, "ωB97M-V": 1.32}, {"member": "NiCl₂(10-14)", "note": "Cl* + Sn(acac)₂ → acac* + SnCl(acac). acac is acetylacetonate. Sn goes to a bridging Cl of the same Ni atom. The path was followed only to where the leaving halogen is still bonded to the surface, so a saddle may follow, and the rise may be larger. HSE06-D3(BJ) is less sure here. No saddle was found on its path. Its own record lists a doubt. It counts from the gas bound at another site. ", "rev-vdW-DF2": 1.14, "RPBE": 0.4, "ωB97M-V": 1.37}, {"member": "chlorinated monoclinic HfO₂(-111), with 9.2 Cl per nm²", "note": "Cl* + Sn(acac)₂ → acac* + SnCl(acac). acac is acetylacetonate. Sn goes to a terminal Cl that isn't bonded to that Hf atom. In r²SCAN+rVV10 another proposed path, which the kept run didn't follow, has a saddle 0.6 eV lower. It's on the prepared surface, which can rebuild to a lower form. Its own record lists a doubt. Its saddle is very loose, or another motion's.", "r²SCAN+rVV10": 1.13, "HSE06-D3(BJ)": 1.08, "rev-vdW-DF2": 1.16, "RPBE": 2.85, "ωB97M-V": 1.02}, {"member": "α-PdCl₂(110)", "note": "No reliable value was found."}, {"member": "δ-ZnCl₂(100)", "note": "Cl* + Sn(acac)₂ → acac* + SnCl(acac). acac is acetylacetonate. Sn goes to a bridging Cl of the same Zn atom. Its path ends far above the lowest product."}]}, {"quantity": "the saddle's energy from the gas, in eV"}, {"quantity": "the adsorption energy, in eV"}, {"quantity": "the reaction energy, in eV"}]}